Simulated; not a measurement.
{"formula": "KBaCuH4", "space_group": "P2_1/m", "property": "relaxed structure and formation energy", "method": {"name": "r²SCAN", "program": "dft", "known_error": "On compounds other than oxides and halides in our tests, it missed measured formation enthalpies by 0.06 eV per atom and volumes by 1.6% on average. Its competing phases and elements may have used any of our builds. Put on one zero, their energies agreed within 0.13 meV per atom in nine of ten, but about one magnetic run in fifty ended in another state."}, "notes": ["A learned potential took the relaxation's first steps, and DFT finished it. No distortion of lower symmetry was looked for, except any that an order of spins or orbitals brings, so the crystal may be unstable against one.", "The hull is built from a list of measured and predicted phases of these elements, in the same method. Most of those were relaxed by a learned potential and then loosely by DFT, which in a few left the potential's cell as it was.", "In our tests the cohesive energies of 22 transition metals missed by 0.4 eV per atom on average, and a compound carries its elements' errors in proportion.", "The formation energy leaves out zero-point energy, which matters with so much hydrogen.", "A label such as H1 counts that element's sites, in the structure's order.", "The formation energy is relative to bcc K, bcc Ba, fcc Cu and H₂ molecules.", "The gap in r²SCAN is typically 20 to 30% too narrow, by our tests."], "values": {"formation_energy_eV_per_atom": -0.396, "energy_above_hull_meV_per_atom": 0, "cohesive_energy_eV_per_atom": 2.7, "band_gap_eV": 2.34, "gap_is_direct": false, "least_direct_gap_eV": 2.58, "density_g_per_cm3": 3.15, "volume_Å3_per_atom": 18.36, "magnetic_order": "none", "dimensions_of_bonding": 3, "is_polar": false, "nearest_neighbours_Å": {"Cu–H": 1.61, "Ba–H": 2.69, "K–H": 2.83}, "neighbours": {"K": "8 H at 2.83 to 3.31 Å and 1 Cu at 3.04 Å", "Ba": "9 H at 2.69 to 2.97 Å", "Cu": "4 H (1 at 1.61, 2 at 1.64 and 1 at 1.66 Å) [CuH₄ tetrahedron, angles 101 to 116°]", "H1": "1 Cu at 1.66 Å, 4 Ba (1 at 2.85, 2 at 2.92 and 1 at 2.97 Å) and 1 K at 2.95 Å", "H2": "1 Cu at 1.61 Å, 1 Ba at 2.70 Å and 3 K (1 at 2.83 and 2 at 3.31 Å)", "H3": "1 Cu at 1.64 Å, 2 Ba at 2.69 and 2.82 Å and 2 K at 2.89 and 3.06 Å"}, "shortest_distances_of_other_pairs_Å": {"Ba–Cu": 3.13, "Ba–Ba": 3.97}, "lowest_mixture_of_other_formulas": [{"formula": "BaCuH3", "space_group": "Cmc2_1", "share_of_atoms": 0.714, "formation_energy_eV_per_atom": -0.427, "structure_is_by_analogy": true}, {"formula": "KH", "space_group": "Fm-3m", "share_of_atoms": 0.286, "formation_energy_eV_per_atom": -0.292, "structure_is_from": "the Materials Project"}], "energy_above_that_mixture_meV_per_atom": -8}, "structure": {"cell": {"a": 5.805, "b": 5.808, "c": 7.635, "beta": 93.08}, "sites": [["K", "2e", 0.244, 0.25, 0.0957], ["Ba", "2e", 0.7686, 0.25, 0.5123], ["Cu", "2e", 0.2625, 0.25, 0.6988], ["H", "2e", 0.277, 0.25, 0.4823], ["H", "2e", 0.5145, 0.25, 0.7977], ["H", "4f", 0.0959, 0.0312, 0.7429]], "relaxed_in": "r²SCAN", "before_relaxation": {"source": "a guess, made by putting other elements into another crystal's structure, and relaxing or resizing it with learned potentials", "space_group": "P2_1", "cell": {"a": 5.736, "b": 5.738, "c": 7.71, "beta": 95.69}, "sites": [["K", "2a", 0.2468, 0, 0.4034], ["Ba", "2a", 0.2763, 0.5005, 0.0133], ["Cu", "2a", 0.2219, 0.9982, 0.7952], ["H", "2a", 0.0382, 0.4904, 0.3048], ["H", "2a", 0.2251, 0.9996, 0.0115], ["H", "2a", 0.3823, 0.222, 0.7458], ["H", "2a", 0.3886, 0.7782, 0.7471]]}}, "notes_on_the_results": {"notes": ["The crystal's relaxation began in space group P2_1 with 14 atoms in the primitive cell, and ended within 0.03 Å of the higher symmetry of space group P2_1/m.", "Through its 9 H, Ba shares faces with 2 Ba and 1 Cu, edges with 2 Ba and 3 Cu, and corners with 4 Ba. Through its 4 H, Cu shares a face with 1 Ba, and edges with 3 Ba. That count leaves out K.", "No other structure of this formula was found to lie lower.", "No moments survive from a start with parallel spins.", "The band gap is indirect, from the zone-boundary point k = (0, 0, 0.5) to a point near k = (0.4, 0.4, 0). The least direct gap lies at a point near k = (0.43, 0.37, 0.04). Here k is in the reciprocal axes of the conventional cell."]}, "run_times": {"relaxation_and_ground_state": ["The learned potential PET-MAD, first guess at the structure, which DFT may not use (14 atoms): 11 s on 4 vCPUs (Intel Xeon).", "r²SCAN single point (14 atoms, 36 k-points, spin-polarised): 16 s on 4 vCPUs (AMD EPYC).", "r²SCAN relaxation (14 atoms, 36 k-points, 7 steps): 25 s on 4 vCPUs (AMD EPYC).", "r²SCAN relaxation (14 atoms, 150 k-points, 2 steps): 11 s on 16 vCPUs (AMD EPYC).", "r²SCAN single point with band energies (14 atoms, 36 k-points, bands at 98 k-points): 11 s on 16 vCPUs (AMD EPYC).", "r²SCAN single point with band energies (14 atoms, 36 k-points, bands at 21 k-points): 12 s on 4 vCPUs (AMD EPYC).", "Together these used 10 vCPU-minutes."]}}